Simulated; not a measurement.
{"formula": "ZnCrSF5", "space_group": "P1", "property": "surface energy and band edges", "of": {"face": "(1 0 1)", "terminations": ["F, with F at 0.16 Å and Zn at 0.57 Å beneath it as cut", "F, with SF at 0.20 Å beneath it as cut"]}, "method": {"name": "r²SCAN+U (U = 1 eV on Cr) on a slab", "program": "dft"}, "notes": ["The cut breaks 3.8 Cr–F (1.90 to 1.92 Å), 1.9 Zn–F (1.95 Å) and 1.9 Zn–S (2.32 Å) bonds per nm², for the two new faces together.", "The slab's two sides differ, so its energy and stress are their means, and any pair of numbers is in the order of the terminations.", "With a U, the d or f electrons at a face may have several states, and no other was sought.", "The slab is bare and stoichiometric. A learned potential (PET-OMat) chose its cut.", "The remaining notes are on the crystal's structure and ground state.", "In our tests on five chlorides and bromides, the gap in r²SCAN with a U was up to 1.5 eV too narrow. We have tested no fluoride, whose gap may be several eV too narrow.", "r²SCAN+U can choose the wrong magnetic order, or give one to a crystal that really has none."], "caution": "Some of these results are doubtful; see the notes after them.", "values": {"mean_surface_energy_J_per_m2": null, "ionisation_energy_eV": null, "electron_affinity_eV": null}, "structure": {"cell": {"a": 6.148, "b": 6.894, "c": 7.156, "alpha": 62.41, "beta": 79.26, "gamma": 95.75}, "sites": [["Zn", "1a", 0, 0, 0], ["Zn", "1a", 0.4246, 0.3697, 0.3742], ["Cr", "1a", 0.9195, 0.4895, -0.0137], ["Cr", "1a", 0.9191, 0.4747, 0.4943], ["S", "1a", 0.2342, 0.0715, 0.3584], ["S", "1a", 0.3343, 0.177, 0.0483], ["F", "1a", 0.2426, 0.5816, 0.3863], ["F", "1a", 0.2197, 0.4447, 0.8927], ["F", "1a", 0.6333, 0.5423, 0.0818], ["F", "1a", 0.5989, 0.3447, 0.5787], ["F", "1a", 0.8579, 0.7472, 0.2931], ["F", "1a", 0.8826, 0.5793, 0.7012], ["F", "1a", 0.8085, 0.1845, 0.0739], ["F", "1a", 1.063, 0.7872, -0.1019], ["F", "1a", 0.9484, 0.3821, 0.2781], ["F", "1a", 0.9916, 0.2019, 0.692]], "relaxed_in": "r²SCAN+U (U = 1 eV on Cr)", "starting_structure": "a calculated one from the Alexandria database", "slab": {"atoms": 80, "thickness_A": 24.7, "surface_cell": {"a": 6.89, "b": 8.12, "gamma": 111.4}}}, "ground_state": {"method": "r²SCAN+U", "program": "dft", "energy_above_hull_meV_per_atom": 175, "magnetic_order": "ferrimagnetic"}, "notes_on_the_results": {"notes": ["As cut, the slab has an electric field inside, from a polar cut or from charge that passes between its sides, and it wasn't relaxed. Another termination of this face needn't have one. Such a field tilts a slab's levels, and makes its energy depend on its thickness. So its figures are unreliable, and none is given as a value.", "The remaining notes are on the crystal's structure and ground state.", "The crystal's relaxation moved far from the starting structure.", "Its opposed Cr moments are equal, as in an antiferromagnet, and it counts as ferrimagnetic only because no symmetry relates their sites."], "on_the_method": {"known_error": "None applies, since it gives no value."}}, "run_times": {"this_property": ["The learned potential PET-OMat, first guess at the structure, which DFT may not use (16 atoms): 15 s on 4 vCPUs (AMD EPYC).", "The learned potential PET-OMat, screening and relaxations of candidate slabs, 6 runs (at most 96 atoms): from 1.9 min (1 face) to 8.4 min (13 faces) on 16 vCPUs, summing to 21 min.", "r²SCAN+U single point, 41 runs (spin-polarised): from 13 s (16 atoms, 45 k-points) to 30 min (96 atoms, 36 k-points, cell with vacuum) on 16 vCPUs (AMD EPYC), summing to 3.5 h.", "r²SCAN+U single point (160 atoms, 35 k-points, spin-polarised, cell with vacuum): 27 min on 32 vCPUs (AMD EPYC).", "r²SCAN+U relaxation in a fixed cell, 3 runs (spin-polarised, cell with vacuum): from 1.7 min (48 atoms, 6 k-points, 7 steps) to 10 min (80 atoms, 30 k-points, 6 steps) on 16 vCPUs (AMD EPYC), summing to 15 min.", "r²SCAN+U single point with band energies, 2 runs (spin-polarised): 11 s (16 atoms, 36 k-points, bands at 1 k-point) and 16 min (80 atoms, 56 k-points, bands at 20 k-points, cell with vacuum) on 16 vCPUs (AMD EPYC).", "HSE06 single point with band energies (16 atoms, 36 k-points, bands at 4 k-points, spin-polarised): 56 s on 16 vCPUs (AMD EPYC).", "HSE06 single point (48 atoms, 9 k-points, spin-polarised, cell with vacuum): 7.1 min on 16 vCPUs (AMD EPYC).", "Together these used 86 vCPU-hours.", "These runs were for 12 cuts of its faces together."]}}